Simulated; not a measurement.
{"formula": "BaAgVS4", "space_group": "P2_1/m", "property": "Seebeck coefficient against doping and temperature", "of": {"carriers": "holes"}, "method": {"name": "Boltzmann equation at a constant relaxation time, on HSE06's bands with spin–orbit coupling", "program": "The DFT code and BoltzTraP2 26.3.1", "known_error": "In our only tests with gaps over 1 eV in r²SCAN, on three oxides and TiCoSb, whose gaps reach 2.2 eV, it fell short of all 14 measured coefficients, typically by a third. Our tests had bands that were fitted to HSE06's levels at fewer k-points. Our checks add no k-points between the lines that a note describes, so a value can occasionally be off by several times what they show, above all where many bands cross near an edge, as in a supercell."}, "notes": ["Each mass is that of one parabolic band with as many holes and the same conductivity or Seebeck coefficient.", "The values without an axis are for grains of all orientations side by side. In so low a symmetry the axes are the conductivity's principal ones, which are found anew at each doping and temperature.", "While one sign of carrier conducts, the coefficient depends on how the relaxation time changes with energy, and not on its length. The second set of values has scattering in proportion to the density of states, which in doped crystals missed measurements by more, nearly always falling short, and sometimes had the wrong sign.", "The highest power factor is sought among the dopings of 10¹⁷ to 10²¹ per cm³ that give the coefficient the carriers' own sign, and leave the Fermi level within 0.5 eV of the gap.", "Doping only moves the Fermi level in the static crystal's bands, which is crude at 10²¹ per cm³. Phonon drag and polarons are left out, and whether the crystal can be so doped or so heated isn't calculated.", "The remaining notes are on the crystal's structure and ground state.", "r²SCAN+rVV10 puts Cu's and Ag's filled d levels too high, so such a compound's gap is typically 0.6 to 1.1 eV too narrow, and can close."], "values": {"net_doping_per_cm3": [1e+18, 1e+19, 1e+20, 1e+21], "seebeck_coefficient_microvolt_per_K": {"300 K": [592, 395, 209, 74], "600 K": [696, 498, 304, 133], "900 K": [752, 554, 357, 171]}, "seebeck_coefficient_with_scattering_by_density_of_states_microvolt_per_K": {"300 K": [528, 331, 149, 25], "600 K": [623, 425, 232, 64], "900 K": [680, 482, 285, 103]}, "seebeck_coefficient_by_axis_microvolt_per_K": {"best conducting": {"300 K": [583, 386, 199, 62], "600 K": [680, 482, 288, 117], "900 K": [736, 538, 341, 157]}, "second": {"300 K": [605, 408, 223, 87], "600 K": [717, 519, 324, 152], "900 K": [771, 572, 375, 187]}, "third": {"300 K": [598, 401, 215, 80], "600 K": [702, 504, 309, 133], "900 K": [753, 555, 358, 170]}}, "conductivity_over_relaxation_time_1e18_per_ohm_m_s": {"300 K": [0.022, 0.22, 2.1, 18], "600 K": [0.018, 0.18, 1.8, 15], "900 K": [0.015, 0.15, 1.5, 13]}, "conductivity_over_relaxation_time_by_axis_1e18_per_ohm_m_s": {"best conducting": {"300 K": [0.035, 0.35, 3.3, 24], "600 K": [0.027, 0.26, 2.6, 20], "900 K": [0.02, 0.2, 1.9, 16]}, "second": {"300 K": [0.018, 0.18, 1.8, 18], "600 K": [0.017, 0.17, 1.7, 16], "900 K": [0.015, 0.15, 1.5, 14]}, "third": {"300 K": [0.013, 0.13, 1.3, 12], "600 K": [0.011, 0.11, 1.1, 9.9], "900 K": [0.0093, 0.093, 0.92, 8.1]}}, "undoped_seebeck_coefficient_microvolt_per_K": {"900 K": 343}, "undoped_seebeck_coefficient_with_scattering_by_density_of_states_microvolt_per_K": {"900 K": 402}, "undoped_seebeck_coefficient_by_axis_microvolt_per_K": {"best conducting": {"900 K": 401}, "second": {"900 K": 456}, "third": {"900 K": null}}, "undoped_conductivity_over_relaxation_time_1e18_per_ohm_m_s": {"900 K": 0.00011}, "undoped_conductivity_over_relaxation_time_by_axis_1e18_per_ohm_m_s": {"best conducting": {"900 K": 0.00014}, "second": {"900 K": 0.00011}, "third": {"900 K": 8.2e-05}}, "undoped_carriers_of_each_sign_per_cm3": {"900 K": 4800000000000000.0}, "fermi_level_below_the_valence_band_top_eV": {"300 K": [-0.11, -0.05, 0.02, 0.14], "600 K": [-0.29, -0.17, -0.04, 0.11], "900 K": [-0.49, -0.32, -0.13, 0.07]}, "conductivity_mass_in_electron_masses": {"300 K": [1.3, 1.3, 1.3, 1.6], "600 K": [1.5, 1.5, 1.6, 1.8], "900 K": [1.9, 1.9, 1.9, 2.2]}, "seebeck_mass_in_electron_masses": {"300 K": [2.1, 2.2, 2.2, 2.6], "600 K": [2.4, 2.4, 2.4, 2.6], "900 K": [2.5, 2.5, 2.5, 2.5]}, "highest_power_factor_over_relaxation_time_1e10_W_per_m_K2_s": {"300 K": 11, "600 K": 28, "900 K": 37}, "doping_at_that_power_factor_per_cm3": {"300 K": 3e+20, "600 K": 8e+20, "900 K": 1e+21}, "seebeck_coefficient_at_that_power_factor_microvolt_per_K": {"300 K": 129, "600 K": 150, "900 K": 174}, "gap_of_these_bands_eV": 1.83}, "structure": {"cell": {"a": 5.778, "b": 6.878, "c": 8.759, "beta": 108.04}, "sites": [["Ag", "2e", 0.2259, 0.25, 0.3926], ["Ba", "2e", 0.2239, 0.25, 0.9088], ["V", "2e", 0.6829, 0.25, 0.3019], ["S", "2e", 0.8362, 0.25, 0.1017], ["S", "2e", 0.9286, 0.25, 0.5396], ["S", "4f", 0.4545, -0.0018, 0.2687]], "relaxed_in": "r²SCAN+rVV10", "starting_structure": "a calculated one from the Alexandria database"}, "ground_state": {"method": "r²SCAN+rVV10", "program": "dft", "energy_above_hull_meV_per_atom": 45, "magnetic_order": "none"}, "notes_on_the_results": {"notes": ["HSE06's levels were calculated at every k-point. A rough fit to them, from r²SCAN's bands, served only to choose the first of those k-points.", "The bands have a gap of 1.83 eV, against a gap of 1.13 eV in r²SCAN with spin–orbit coupling.", "Within 0.3 eV of their top, the valence bands have maxima at a point near k = (0.5, 0.08, 0) (2 valleys), at the zone-boundary point k = (0.5, 0, 0) (one valley, 0.03 eV lower), at the zone-boundary point k = (0.5, 0, −0.5) (one valley, 0.16 eV lower) and at a point near k = (0.53, 0, −0.4) (2 valleys, 0.25 eV lower). Here k is in the reciprocal axes of the conventional cell. Valleys with a barrier of under 15 meV between them count as one. Where two bands cross, the interpolation can make the crossing look like a valley.", "The sums count the calculated bands' states within 1.2 eV of the band edges, with BoltzTraP2's limit on the Fermi function's argument (fd._FD_XMAX) set to 60. For the second set, our script finds the mean squared velocity at each energy in bins of 0.005 meV, on up to eight randomly shifted k-meshes.", "BoltzTraP2 interpolated the bands from 617 k-points that symmetry leaves distinct, and misses further points near the edges by about 1 meV. The crystal's lattice planes lie up to 8.3 Å apart, so each k-point near a band edge was put on a line of 12 across the zone, at right angles to those planes. As a check, the sums were repeated with lines of half as many, and with a Fourier series that is smoother from one line to the next, each time with other random shifts. That changes the given tables of Seebeck coefficients and conductivities by 3% or less, with a coefficient's size taken as at least 86 μV/K and at most 500. Any that it changes by over 5%, or doesn't give, is null, as is an axis's coefficient wherever its conductivity is. So is any mass or power factor that rests on one, or itself changes by over 10%, or whose best doping isn't settled.", "The undoped values hang on the gap, and the coefficient above all on the assumption that electrons and holes have the same relaxation time. At 900 K they hold only for a perfect crystal, since a real one's defects can outnumber so few carriers. At 300 and 600 K so few carriers cross the gap that they aren't given."]}, "run_times": {"this_property": ["r²SCAN single point (14 atoms, 30 k-points): 10 s on 4 vCPUs (AMD EPYC).", "r²SCAN single point (14 atoms, 144 k-points): 12 s on 16 vCPUs (AMD EPYC).", "r²SCAN single point with band energies (14 atoms, 30 k-points, bands at 74 k-points): 12 s on 16 vCPUs (AMD EPYC).", "r²SCAN single point with band energies, 3 runs (14 atoms, 30 k-points): from 10 s (bands at 8 k-points) to 12 s (bands at 11 k-points) on 4 vCPUs (AMD EPYC), summing to 33 s.", "r²SCAN+SOC single point with band energies, 6 runs (14 atoms, 30 k-points): from 8 s (bands at 5 k-points) to 60 s (bands at 44 k-points) on 16 vCPUs, summing to 3.8 min.", "Gaussian-process model of a hybrid's correction to the bands, 4 runs: 1 to 2 s each on 4 vCPUs (AMD EPYC), summing to 6 s.", "HSE06+SOC single point with band energies, 3 runs (14 atoms, 12 k-points, light settings): from 1.7 min to 2.5 min (both of those: bands at 12 k-points) on 16 vCPUs, summing to 5.8 min.", "HSE06+SOC single point with band energies, 7 runs (14 atoms, 12 k-points, light settings): from 6.3 min (bands at 25 k-points) to 38 min (bands at 106 k-points) on 16 vCPUs (Intel Xeon), summing to 2.9 h.", "BoltzTraP2, band interpolation and Boltzmann transport, 3 runs (14 atoms, 14 bands): from 16 s to 21 s (both of those: 617 irreducible k-points) on 4 vCPUs (AMD EPYC), summing to 55 s.", "BoltzTraP2, band interpolation and search for valleys (14 atoms, 14 bands, 190 irreducible k-points): 4 s on 4 vCPUs (AMD EPYC).", "Together these used 49 vCPU-hours."]}}